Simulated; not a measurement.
{"formula": "LaVSe3", "space_group": "Pnma", "property": "dielectric response", "method": {"name": "PBEsol+U (U = 2.4 eV on V) perturbation theory, at 0 K", "program": "dft", "known_error": "In our tests of PBEsol on magnetic insulators, nearly all with a U, the electronic permittivity was typically 17% above the measured one (17 crystals, whose mean errors ran from 5 to 40%), and the static one typically 15% off, mostly too high, and at worst by about 43% (19, many measured at room temperature)."}, "notes": ["The remaining notes are on the crystal's structure and ground state.", "r²SCAN can choose the wrong magnetic order, or give one to a crystal that really has none."], "caution": "The crystal's structure or ground state is in some doubt; see the notes after the results.", "structure": {"cell": {"a": 8.188, "b": 3.991, "c": 13.957}, "sites": [["La", "4c", 0.0847, 0.25, 0.1682], ["V", "4c", 0.361, 0.25, 0.9557], ["Se", "4c", 0.2022, 0.25, 0.7919], ["Se", "4c", 0.3336, 0.25, 0.5049], ["Se", "4c", 0.477, 0.25, 0.1149]], "relaxed_in": "r²SCAN", "starting_structure": "a calculated one from the Open Quantum Materials Database"}, "values": {"static_permittivity": null, "electronic_permittivity": null, "ionic_permittivity": null, "refractive_index": null, "principal_refractive_indices": null, "birefringence": null, "reflectance_below_the_gap": null, "electronic_polarisability_Å3_per_formula_unit": null, "static_permittivity_tensor": null, "electronic_permittivity_tensor": null, "born_charges_e": null, "infrared_active_frequencies_cm-1": null, "permittivity_that_each_adds": null, "other_optical_frequencies_cm-1": null, "highest_polar_longitudinal_frequency_cm-1": null}, "ground_state": {"method": "r²SCAN", "program": "dft", "energy_above_hull_meV_per_atom": 11, "magnetic_order": "ferromagnetic", "kind_of_order_is_decided_in_this_method": false}, "notes_on_the_results": {"notes": ["No permittivity is given. In r²SCAN the gap is under 0.3 eV, so the crystal was relaxed again in PBEsol+U, with a U of 2.4 eV on V. These results are for that crystal, and the structure that is given is the one from which it began. The new cell is 3.0% smaller. In PBEsol+U the crystal has no gap, so it screens a steady field completely.", "The remaining notes are on the crystal's structure and ground state.", "The magnetic order is undecided, since the lowest states are too close to rank with confidence.", "The gap depends on the order: in r²SCAN and on the same k-points, another state, with opposed spins and no net moment, has a gap that is 0.28 eV wider.", "Calculated moments can open a gap as narrow as this crystal's in one that is really a metal, as r²SCAN's do in TaSe₂, though a real gap may also be wider."]}, "run_times": {"this_property": ["r²SCAN+U single point, 6 runs (20 atoms, spin-polarised): from 20 s (12 k-points, light settings) to 57 s (24 k-points) on 4 vCPUs (Intel Xeon), summing to 3.3 min.", "r²SCAN+U single point (20 atoms, 198 k-points, spin-polarised): 1.8 min on 16 vCPUs (Intel Xeon).", "r²SCAN+U search for the lowest filling of the orbitals, 2 runs (20 atoms, 6 k-points, spin-polarised, light settings): 43 s to 2.6 min each on 4 vCPUs (Intel Xeon).", "r²SCAN+U relaxation (20 atoms, 84 k-points, spin-polarised, 9 steps): 1.8 min on 16 vCPUs (Intel Xeon).", "PBEsol+U single point, 10 runs (20 atoms, spin-polarised): from 19 s (12 k-points, light settings) to 81 s (24 k-points) on 4 vCPUs (Intel Xeon), summing to 6.8 min.", "PBEsol+U single point (20 atoms, 210 k-points, spin-polarised): 53 s on 16 vCPUs (Intel Xeon).", "PBEsol+U search for the lowest filling of the orbitals, 2 runs (20 atoms, 6 k-points, spin-polarised, light settings): 29 s to 3.8 min each on 4 vCPUs (Intel Xeon).", "PBEsol+U relaxation (20 atoms, 84 k-points, spin-polarised, 6 steps): 55 s on 16 vCPUs (Intel Xeon).", "PBEsol+U single point with band energies, 3 runs (20 atoms, 210 k-points, spin-polarised): from 46 s (bands at 25 k-points) to 2.0 min (bands at 124 k-points) on 16 vCPUs (Intel Xeon), summing to 3.5 min.", "Together these used 3.6 vCPU-hours."]}}